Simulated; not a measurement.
{"property": "how strain changes a hop's barrier", "host": "3C-SiC", "formula": "SiC", "defect": "P on a site of Si paired with a vacancy of Si", "symbol": "P_Si–v_Si", "method": "Plane-wave PAW DFT, in a supercell of 256 sites with one k-point away from Γ, Gaussian smearing of 0.01 eV and no symmetry, at 0 K and without vibrations, dispersion or spin–orbit coupling. The starts are the lowest form and the highest saddle of the lowest path for long-range travel that a search with elastic bands had found in r²SCAN, without strain and with an older build. That path keeps the vacancy within 4.4 Å of the guest. r²SCAN relaxed the atoms to 0.005 eV/Å without strain, and to 0.01 at each strain of the series. The saddle, to twice those forces, came from a minimum-mode search that tested its curvature and order once but not its ends, and was mostly followed by relaxations across that mode and our own Newton steps along it. HSE06 and PBEsol each moved the atoms again, without strain. Each method has its own lattice and elastic constants, and its cutoff's middle is 450 eV in r²SCAN, 390 eV in HSE06 and 390 eV in PBEsol. Each relaxed cell was searched for lower electronic states, with an open shell's net spin held. A strained one starts from the unstrained structure and magnetic order, so another form may come lower under strain. Dipoles come from the stress less the perfect supercell's, averaged over the defect's own symmetry.", "known_error": "This kind missed its check against measurements. The main methods missed five measured migration volumes, all small, by 93% of their mean size on average. Only one was in a host with a gap, germanium, where r²SCAN has the right sign but over twice the size. No saddle's anisotropy was checked. A migration volume can depend on the supercell's size, mostly in oxides and Ge. In r²SCAN a larger supercell changed 13 of 77 migration volumes by over 10% and 0.5 Å³, with a median of 19% among those. Ten of them were among the 32 in oxides, and two among the five in Ge.", "definitions": "Strain and stress are positive in tension. The conventional cell's a lies along x and its b in the plane of x and y, and tensors are listed as xx, yy, zz, yz, xz and xy. The elastic dipole is minus the formation energy's slope in the strain, with the atoms' chemical potentials fixed. The relaxation volume is that energy's slope in the pressure, where 1 Å³ is 6.24 meV/GPa. It's the crystal's change of volume at a fixed number of sites. An atom's listed neighbours are only its nearest, and may leave out bonds that are over about a tenth longer. So these volumes and the series leave out the new site that a vacancy's atom may take elsewhere, which its formation volume and enthalpy would include. The barrier is the saddle's energy over the lowest form's, which needn't lie beside it, and leaves out the defect's formation. The migration dipole is the saddle's less the mean over the lowest form's orientations, and a positive migration volume means that pressure raises the barrier. Under biaxial strain the crystal is a film on the named plane with a free face, and under uniaxial stress a bar along the named direction with free sides, both by linear elasticity. Slopes are for the printed orientation under each equivalent plane or direction. The series takes at each sign the one that lowers the energy most, as if the defect could turn, and does so for the form and the saddle separately, so it gives the easiest copy of this hop, which needn't be enough for long-range travel. The barrier's slopes hold only while a strain splits the lowest form's orientations by less than kT.", "notes": ["Another form lay within 0.15 eV of the lowest, and could fall below it under strain.", "This charge needn't be the stable one at a given Fermi level."], "host_crystal": {"space_group": "F-43m", "a_b_c_Å": {"r²SCAN": [4.357, 4.357, 4.357], "HSE06": [4.349, 4.349, 4.349], "PBEsol": [4.356, 4.356, 4.356]}, "volume_per_atom_Å3": {"r²SCAN": 10.34, "HSE06": 10.28, "PBEsol": 10.33}, "bulk_modulus_GPa": {"r²SCAN": 226, "HSE06": 232, "PBEsol": 221}, "elastic_constants_in_r²SCAN_GPa": {"C11": 413, "C12": 133, "C44": 260}, "band_gap_eV": {"r²SCAN": 1.72, "HSE06": 2.22, "PBEsol": 1.24}, "gap_under_pressure_meV_per_GPa": {"r²SCAN": -2.8, "HSE06": -2.6, "PBEsol": -4.0}}, "lowest_form": {"charge": 0, "net_spin_μB": 1, "structure_in_r²SCAN": {"point_group_within_0.04_Å": "m", "in_words": "One P has 3 C at 1.86 to 1.87 Å, and lies on a site of Si, which in the perfect crystal has 4 neighbours at a mean 1.89 Å. One C has 3 C at 1.57 to 1.58 Å, and lies 0.47 Å from a site of Si, which in the perfect crystal has 4 neighbours at a mean 1.89 Å. A site of C, which in the perfect crystal has 4 neighbours at a mean 1.89 Å, is empty, with 2 Si at 1.75 Å, 1 P at 1.92 Å and 1 C at 2.36 Å from its middle. The largest moments, in μB, are 0.46 on C.", "nearest_atoms_Å": ["P -1.20 -1.19 -0.28", "C 1.28 1.28 -0.54", "C 2.00 0.09 -1.28", "C 0.09 2.00 -1.28", "C 2.01 2.01 0.66", "Si 0.85 -0.99 1.99", "Si -0.99 0.85 1.99", "C -0.14 -2.26 -1.38", "C -2.26 -0.14 -1.38", "C -2.28 -2.28 0.78"]}, "Bader_charges_and_volumes_in_r²SCAN": "P +1.36 e and 12.2 Å³; C -0.08 e and 8.9 Å³; the perfect host's C -2.89 e and 16.4 Å³; the perfect host's Si +2.89 e and 4.2 Å³", "elastic_dipole_eV": {"r²SCAN": [-15.6, -15.6, -6.5, -1.3, -1.3, 17.9], "HSE06": [-16.6, -16.6, -7.4, -1.3, -1.3, 18.2], "PBEsol": [-16.3, -16.3, -8.2, -1.2, -1.2, 16.8]}, "relaxation_volume_Å3": {"r²SCAN": -8.9, "HSE06": -9.4, "PBEsol": -9.8}}, "saddle": {"charge": 0, "net_spin_μB": 1, "structure_in_r²SCAN": {"point_group_within_0.04_Å": "mm2", "in_words": "One P lies between the sites, with 1 C at 1.74 Å. A site of Si, which in the perfect crystal has 4 neighbours at a mean 1.89 Å, is empty, with 4 C at 1.92 to 2.10 Å from its middle. A second has the same distances. The largest moments, in μB, are 0.54 on C, 0.54 on C and -0.48 on C.", "nearest_atoms_Å": ["P 0.00 -0.32 0.00", "C 0.00 1.42 0.00", "C -0.10 -0.97 2.07", "C 0.10 -0.97 -2.07", "C 2.07 -0.97 -0.10", "C -2.07 -0.97 0.10", "C 2.29 1.40 2.29", "C -2.29 1.40 -2.29"]}, "Bader_charges_and_volumes_in_r²SCAN": "P +1.46 e and 9.9 Å³", "elastic_dipole_eV": {"r²SCAN": [-4.9, 11.4, -4.9, 0.0, -6.3, 0.0], "HSE06": [-6.3, 11.1, -6.3, 0.0, -6.1, 0.0], "PBEsol": [-7.2, 10.6, -7.2, 0.0, -7.6, 0.0]}, "relaxation_volume_Å3": {"r²SCAN": 0.4, "HSE06": -0.4, "PBEsol": -0.9}}, "hop": {"largest_moves_between_its_ends": "P by (-2.1, 0.0, -2.1) Å", "barrier_eV": {"r²SCAN": 4.48, "HSE06": 5.12, "PBEsol": 5.15}, "migration_dipole_eV": {"r²SCAN": [7.7, 24.0, 7.7, 0.0, -6.3, 0.0], "HSE06": [7.3, 24.6, 7.3, 0.0, -6.1, 0.0], "PBEsol": [6.4, 24.2, 6.4, 0.0, -7.6, 0.0]}, "migration_volume_Å3": {"r²SCAN": 9.3, "HSE06": 9.0, "PBEsol": 8.9}, "slopes_of_the_barrier": {"meV_per_%_of_biaxial_strain": {"(0 0 1), (1 0 0)": {"r²SCAN": -267, "HSE06": -270, "PBEsol": -260}, "(0 1 0)": {"r²SCAN": 1, "HSE06": 21, "PBEsol": 43}}, "meV_per_%_of_strain_under_uniaxial_stress": {"[1 1 0], [1 -1 0], [0 1 1], [0 1 -1]": {"r²SCAN": -142, "HSE06": -143, "PBEsol": -138}, "[1 0 -1]": {"r²SCAN": -59, "HSE06": -46, "PBEsol": -48}, "[1 0 1]": {"r²SCAN": 60, "HSE06": 68, "PBEsol": 94}}}, "classical_rates_with_an_assumed_prefactor_of_1e13_per_s": {"at_400_°C": {"log10_of_hops_per_s": {"r²SCAN": -20.5, "HSE06": -25.3, "PBEsol": -25.5}, "factor_at_1_GPa_of_pressure": {"r²SCAN": 0.37, "HSE06": 0.38, "PBEsol": 0.38}, "range_of_the_methods_in_decades": 5.0}, "at_1000_°C": {"log10_of_hops_per_s": {"r²SCAN": -4.7, "HSE06": -7.3, "PBEsol": -7.4}, "factor_at_1_GPa_of_pressure": {"r²SCAN": 0.59, "HSE06": 0.6, "PBEsol": 0.6}, "range_of_the_methods_in_decades": 2.7}}}, "agreement_of_the_methods": "Each of the defect's volumes and slopes has 3 methods. Of the 8 that aren't close to zero, they differ on the sign of 1 (the volume of the saddle), and their range is a median 15% of the largest size. With r²SCAN in a supercell of 512 sites with its own shape and k-point, the migration volume is 9.4 Å³ against 9.3, which differs by 1% of the host's volume per atom. Its dipole's components change by up to 0.2 eV and its principal values by 0.2, of at most 24.0. The barrier there is 4.51 eV against 4.48, a change of 0.7%.", "series_in_r²SCAN": {"hydrostatic_pressure": {"volume_change_%": [-1.5, 0.0, 1.5], "pressure_GPa": [3.5, 0.0, -3.29], "lowest_form": {"change_in_formation_energy_meV": [-197, 0, 180], "mean_distance_from_P_to_its_3_nearest_C_Å": [1.85, 1.859, 1.868]}, "saddle": {"change_in_formation_energy_meV": [-2, 0, -18], "mean_distance_from_P_to_its_1_nearest_C_Å": [1.734, 1.74, 1.745], "mean_distance_from_an_empty_site_of_Si_to_its_neighbours_Å": [1.958, 1.978, 1.999]}, "barrier_eV": [4.673, 4.477, 4.279]}, "biaxial_strain_on_(0 0 1)_unless_another_is_named": {"strain_%": [-2.0, -1.0, 0.0, 1.0, 2.0], "stress_GPa": [-9.86, -4.76, 0.0, 4.44, 8.59], "volume_change_per_unit_strain": 1.35, "lowest_form": {"plane": ["(0 0 1)", "(0 0 1)", null, "(0 1 0)", "(0 1 0)"], "change_in_formation_energy_meV": [-616, -289, 0, 107, 191], "mean_distance_from_P_to_its_3_nearest_C_Å": [1.846, 1.852, 1.859, 1.868, 1.878]}, "saddle": {"plane": ["(0 1 0)", "(0 1 0)", null, "(0 0 1)", "(0 0 1)"], "change_in_formation_energy_meV": [-457, -200, 0, -124, -298], "mean_distance_from_P_to_its_1_nearest_C_Å": [1.747, 1.744, 1.74, 1.749, 1.757], "mean_distance_from_an_empty_site_of_Si_to_its_neighbours_Å": [1.936, 1.957, 1.978, 1.996, 2.013]}, "barrier_eV": [4.637, 4.567, 4.477, 4.246, 3.988]}, "uniaxial_stress_along_[1 1 0]_unless_another_is_named": {"strain_%": [-1.0, 0.0, 1.0], "stress_GPa": [-5.02, 0.0, 4.75], "volume_change_per_unit_strain": 0.72, "lowest_form": {"direction": ["[1 -1 0]", null, "[1 1 0]"], "change_in_formation_energy_meV": [-322, 0, -35], "mean_distance_from_P_to_its_3_nearest_C_Å": [1.853, 1.859, 1.86]}, "saddle": {"direction": ["[1 0 1]", null, "[1 1 0]"], "change_in_formation_energy_meV": [-168, 0, -64], "mean_distance_from_P_to_its_1_nearest_C_Å": [1.743, 1.74, 1.745], "mean_distance_from_an_empty_site_of_Si_to_its_neighbours_Å": [1.965, 1.978, 1.988]}, "barrier_eV": [4.631, 4.477, 4.448]}}, "run_times": ["r²SCAN relaxation and search for lower states of the perfect supercell, in the DFT code (256 atoms): 128 s on 8 vCPUs (AMD EPYC).", "r²SCAN relaxation and search for lower states, in the DFT code (255 atoms): 685 s on 8 vCPUs (Intel Xeon).", "r²SCAN relaxations and searches for lower states under strain of the perfect supercell, in the DFT code, 6 runs (256 atoms): 185 to 572 s each on 8 vCPUs (AMD EPYC).", "r²SCAN relaxations and searches for lower states under strain, in the DFT code (255 atoms): 2,369 s on 8 vCPUs (Intel Xeon).", "r²SCAN saddle search and search for lower states, in the DFT code (255 atoms): 4,018 s on 8 vCPUs (Intel Xeon).", "r²SCAN saddle searches and searches for lower states under strain, in the DFT code (255 atoms): 3,507 s on 8 vCPUs (AMD EPYC 9755).", "HSE06 relaxation and search for lower states of the perfect supercell, in the DFT code (256 atoms): 32 s on one H200.", "HSE06 relaxation and search for lower states, in the DFT code (255 atoms): 28 s on one H100.", "HSE06 saddle search and search for lower states, in the DFT code (255 atoms): 34 s on one H100.", "PBEsol relaxation and search for lower states of the perfect supercell, in the DFT code (256 atoms): 73 s on 8 vCPUs (AMD EPYC).", "PBEsol relaxation and search for lower states, in the DFT code (255 atoms): 137 s on 8 vCPUs (Intel Xeon).", "PBEsol saddle search and search for lower states, in the DFT code (255 atoms): 448 s on 8 vCPUs (AMD EPYC 9755).", "r²SCAN relaxation and search for lower states of the perfect supercell, in the DFT code (512 atoms): 690 s on 16 vCPUs (Intel Xeon).", "r²SCAN relaxation and search for lower states, in the DFT code (511 atoms): 752 s on 16 vCPUs (Intel Xeon).", "r²SCAN saddle search and search for lower states, in the DFT code (511 atoms): 1,567 s on 16 vCPUs (AMD EPYC 9755)."]}